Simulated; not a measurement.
{"formula": "Mg4Ga2N", "space_group": "I4_1/amd", "property": "plasma frequency and Fermi velocity", "method": {"name": "r²SCAN", "program": "The DFT code and BoltzTraP2 26.3.1", "known_error": "In our tests on 28 metals, its plasma frequencies missed the measured ones by 13% in the median and were mostly too high, most of all in the magnets Fe and FeSn, at 1.7 and 2.6 times the measured."}, "notes": ["BoltzTraP2 interpolated the bands from 106 irreducible k-points. The sums over the Fermi surface are at 300 K, without spin–orbit coupling. The plasma frequency is Drude's, unscreened. All electrons are taken to have one mean free path λ, which isn't calculated. Correlations that make electrons heavier are left out."], "values": {"plasma_frequency_eV": 3.85, "rms_fermi_velocity_1e5_m_per_s": 9.32, "resistivity_times_mean_free_path_1e-16_ohm_m2": 31.6, "lowest_plasma_frequency_eV": 2.12, "highest_plasma_frequency_eV": 4.47, "resistivity_times_mean_free_path_along_best_axis_1e-16_ohm_m2": 23.7, "resistivity_times_mean_free_path_along_worst_axis_1e-16_ohm_m2": 95.2}, "structure": {"origin_choice": 2, "cell": {"a": 4.225, "c": 25.279}, "sites": [["Mg", "8e", 0, 0.25, 0.1222], ["Mg", "8e", 0, 0.25, 0.7916], ["Ga", "8e", 0, 0.25, 0.2839], ["N", "4a", 0, 0.75, 0.125]], "relaxed_in": "r²SCAN", "starting_structure": "a calculated one, made by putting other elements into a structure from the Materials Project or the Crystallography Open Database and relaxing it with the learned potential PET-OMat"}, "ground_state": {"method": "r²SCAN", "program": "dft", "energy_above_hull_meV_per_atom": 0, "magnetic_order": "none"}, "notes_on_the_results": {"notes": ["The plasma frequency is 4.47 eV in the ab plane and 2.12 along c, with a root mean square of 3.85.", "The resistivity times λ is 23.7 × 10⁻¹⁶ Ω m² in the ab plane and 95.2 along c, with a harmonic mean of 31.6."]}, "run_times": {"this_property": ["r²SCAN single point with band energies, 3 runs (14 atoms, 243 k-points): from 8 s (bands at 45 k-points) to 14 s (bands at 320 k-points) on 16 vCPUs (AMD EPYC), summing to 30 s.", "BoltzTraP2, band interpolation and Boltzmann transport, 2 runs (14 atoms, 4 bands): 7 s (45 irreducible k-points) and 7 s (106 irreducible k-points) on 4 vCPUs (Intel Xeon).", "Together these used 8.9 vCPU-minutes."]}}